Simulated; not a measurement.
{"formula": "FrVS3", "space_group": "P-1", "property": "relaxed structure and formation energy", "method": {"name": "r²SCAN+rVV10", "program": "dft", "known_error": "On compounds with a large volume per atom in our tests, it missed measured formation enthalpies by 0.06 eV per atom and volumes by 1.7% on average."}, "notes": ["DFT took every step of the relaxation. No distortion of lower symmetry was looked for, except any that an order of spins or orbitals brings, so the crystal may be unstable against one.", "The values with spin–orbit coupling rest on a further run, with no atom moved and the spins started along c. All the others leave it out.", "The hull is built from a list of measured and predicted phases of these elements, in the same method. Most of those were relaxed by a learned potential and then loosely by DFT, which in a few left the potential's cell as it was.", "A label such as S1 counts that element's sites, in the structure's order.", "Nearly all the compounds of Fr from which the hull is built are copies of like elements' compounds, so a missing competing phase is likelier than usual.", "Francium has no stable isotope, so this crystal is radioactive.", "Its gap is called direct or indirect in the zone of the magnetic cell, which is twice as large as the crystal's primitive cell and folds its bands.", "Without a U, the gap in r²SCAN+rVV10 of a compound with moments on an open d shell can be several times too narrow.", "r²SCAN+rVV10 can choose the wrong magnetic order, or give one to a crystal that really has none."], "caution": "Some of these results are doubtful; see the notes after them.", "values": {"formation_energy_eV_per_atom": -1.161, "energy_above_hull_meV_per_atom": 13, "band_gap_eV": 0.53, "gap_is_direct": false, "least_direct_gap_eV": 0.64, "density_g_per_cm3": 4.4, "volume_Å3_per_atom": 27.92, "magnetic_order": "antiferromagnetic", "kind_of_order_is_decided_in_this_method": true, "net_moment_μB_per_formula_unit": 0.0, "formation_energy_with_spin_orbit_eV_per_atom": -1.162, "band_gap_with_spin_orbit_eV": 0.53, "dimensions_of_bonding": 3, "is_polar": false, "nearest_neighbours_Å": {"S–S": 2.13, "V–S": 2.2, "Fr–S": 3.42}, "neighbours": {"Fr": "8 S at 3.42 to 3.81 Å [3 more S at 4.46 to 4.55 Å]", "V": "5 S at 2.20 to 2.42 Å [VS₅ trigonal bipyramid]", "S1": "1 S at 2.13 Å, 1 V at 2.34 Å (S–S–V 116°) and 3 Fr (1 at 3.52, 1 at 3.58 and 1 at 3.73 Å)", "S2": "2 V at 2.21 and 2.30 Å (86° apart) and 2 Fr at 3.42 and 3.56 Å", "S3": "2 V at 2.20 and 2.42 Å (86° apart) and 3 Fr (1 at 3.58, 1 at 3.66 and 1 at 3.81 Å)"}, "shortest_distances_of_other_pairs_Å": {"V–V": 3.07}, "lowest_mixture_of_other_formulas": [{"formula": "Fr3VS4", "space_group": "Pnma", "share_of_atoms": 0.533, "formation_energy_eV_per_atom": -1.396, "structure_is_by_analogy": true}, {"formula": "VS4", "space_group": "C2/c", "share_of_atoms": 0.25, "formation_energy_eV_per_atom": -0.661, "structure_is_from": "the Materials Project"}, {"formula": "V5S8", "space_group": "C2/m", "share_of_atoms": 0.217, "formation_energy_eV_per_atom": -1.218, "structure_is_from": "the Materials Project"}], "energy_above_that_mixture_meV_per_atom": 13}, "structure": {"cell": {"a": 5.961, "b": 7.119, "c": 8.059, "alpha": 118.53, "beta": 91.78, "gamma": 107.98}, "sites": [["Fr", "2i", 0.291, 0.2971, 0.1372], ["V", "2i", 0.2236, 0.9368, 0.5042], ["S", "2i", 0.1614, 0.6482, 0.5794], ["S", "2i", 0.1614, 0.2589, 0.6849], ["S", "2i", 0.4058, 0.9126, 0.265]], "relaxed_in": "r²SCAN+rVV10", "before_relaxation": {"source": "a guess, made by putting other elements into another crystal's structure, with its cell estimated from like compounds, by learned potentials and a fit to DFT's volumes", "space_group": "P-1", "cell": {"a": 6.064, "b": 7.381, "c": 7.963, "alpha": 106.42, "beta": 102.65, "gamma": 110.1}, "sites": [["Fr", "2i", 0.216, 0.341, 0.1568], ["V", "2i", 0.216, 0.9305, 0.5011], ["S", "2i", 0.1783, 0.6345, 0.5745], ["S", "2i", 0.2076, 0.2274, 0.6771], ["S", "2i", 0.3614, 0.9436, 0.2697]]}}, "notes_on_the_results": {"notes": ["The crystal's relaxation moved far from the starting structure.", "Through its 5 S, V shares edges with 2 V. That count leaves out Fr.", "The formation energy is relative to bcc Fr (a calculated form, as the solid has never been made), bcc V and orthorhombic S₈.", "Another structure of this formula, one built by analogy with a form of CsVS₃, in space group P-1 too, lies 5 meV per atom above the crystal, which counts as a tie, and its volume is about 2% larger."]}, "run_times": {"relaxation_and_ground_state": ["r²SCAN+rVV10 single point, 30 runs (spin-polarised): from 10 s (10 atoms, 64 k-points, light settings) to 83 s (20 atoms, 90 k-points) on 16 vCPUs (Intel Xeon), summing to 18 min.", "r²SCAN+rVV10 single point (10 atoms, 48 k-points, light settings): 17 s on 4 vCPUs (Intel Xeon).", "r²SCAN+rVV10 relaxation, 5 runs (spin-polarised): from 38 s (10 atoms, 72 k-points, 2 steps) to 20 min (20 atoms, 32 k-points, 26 steps) on 16 vCPUs (Intel Xeon), summing to 38 min.", "r²SCAN+rVV10 single point with band energies, 3 runs (20 atoms, spin-polarised): from 37 s (24 k-points, bands at 14 k-points) to 2.5 min (90 k-points, bands at 140 k-points) on 16 vCPUs (Intel Xeon), summing to 4.2 min.", "r²SCAN+rVV10+SOC single point with band energies (20 atoms, 24 k-points, bands at 14 k-points): 4.7 min on 16 vCPUs (Intel Xeon).", "Together these used 17 vCPU-hours."]}}